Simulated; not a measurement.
{"fragment": "Ru(PhEt)(chd)", "formula": "RuC14H18", "covered_by": "NH*, 6 in the cell, or 3.8 a nm²", "abbreviations": {"PhEt": "ethylbenzene, C8H10", "chd": "1,3-cyclohexadiene, C6H8"}, "face": "Ru(0001)", "about": "Part of a network of reactions for the thermal atomic layer deposition of Ru on itself. The slab was cut from the crystal at rev-vdW-DF2's lattice (a = 2.711, c = 4.276 Å), and is 6.4 Å thick, with its lowest 50% of atoms held. In rev-vdW-DF2's tests of this slab with Cl, CO and an adatom, a finer k-mesh than the energies' moved an energy of adsorption by up to 0.01 eV (0.5%), a wider cell (where the site was the same) by 0.01 eV (0.6%), and more held layers by 0.07 eV (3.3%), where the percentages are of those energies' mean size.", "method": "Plane-wave PAW DFT in our DFT code. rev-vdW-DF2 made the structures and vibrations, from starts that learned potentials proposed, and r²SCAN+rVV10, optB88-vdW and RPBE are single points on those structures. optB88-vdW is close kin to rev-vdW-DF2, so their agreement shows little. RPBE has no dispersion, so it binds large fragments too weakly, to the slab and to each other. A star marks what is adsorbed. Energies are electronic, with no zero-point energy unless they say so. PET-MAD ran with D3 dispersion. The slab is Ru100, with its lowest 50 atoms held, in a cell of 1.59 nm² by 27.5 Å, with a dipole correction. Its k-mesh is 2×2 shifted for structures and 3×3 shifted for energies, which are extrapolated from a Gaussian smearing of 0.2 eV. Each energy had a search for lower electronic states. rev-vdW-DF2's also tested for a magnet, and the other methods have spin only where it found one. In a bond or a structure the slab's atoms are marked (s) and the layer's (l), and z is from the slab's highest atom under the layer alone. Atoms count as bonded within 1.22 times the sum of their covalent radii plus 0.1 Å, and hollows of different stacking aren't told apart. Wavenumbers are with the slab held still, so by the reduced mass the stretch of a bond to one of its atoms is too low, by up to about half where that atom is much the lighter. The layer is held still too, so the stretch of a heavy atom's bond to one of its light atoms can be several times too low. The layer's copies are spectators, and whatever the equation names is added to them. Every structure has that same count, which stay whole on the slab but are arranged anew, and its energy is taken against the layer alone, as its own search arranged it, which needn't be the lowest way. What is added can squeeze the spectators into the rest of a small cell, which can cost more than on a wide face at this coverage. Only a metal atom that is added, bare or in a complex, may bond to spectators, and not if one of its ligands is their like. Any other bond to one counts as another species, and so as another step. Whether such a layer would form, or last at a process's temperature, isn't tested here.", "the_layer_alone_in_rev-vdW-DF2": {"copies_by_their_bonds": {"N to 3 Ru": 6}}, "known_errors": ["Against 9 binding energies of H, O and small molecules on Ru, Rh and Ir, derived from measurements, the mean absolute error was 0.33 eV (29% of the mean size) in rev-vdW-DF2, 0.49 (43%) in r²SCAN+rVV10, 0.33 (29%) in optB88-vdW and 0.29 (25%) in RPBE. In rev-vdW-DF2, all of them were too strong. RPBE's error is mostly that of NH₃ and two alkanes, which it binds too weakly or not at all. In rev-vdW-DF2, 7 differences between them of over 0.2 eV (0.61 on average) were 25% off, and 100% had the right sign. So rev-vdW-DF2 missed our pass mark (0.2 eV and 25%, with differences under 50% off and 85% right in sign). Trends between faces are barely tested. No measured case had a halogen, a precursor or a large ligand, or was on Mo or a compound.", "In all 26 whole reactions that were checked against tabulated enthalpies (of metal halides, carbonyls and RuO₄), all four methods put the way from the gaseous precursor to the film too far uphill, by a mean 1.6 to 1.9 eV a molecule (47% to 57% of the mean size). Their spread doesn't show this error, and how it's shared among the steps is unknown.", "That check is of clean faces. Among spectators only two values were checked, water's binding among O on Ru and CO's barrier to burning among O on Rh (with 0.44 of a layer, against the measured 0.5), and the mean absolute error was 0.18 eV (20% of the mean size) in rev-vdW-DF2, 0.33 (37%) in r²SCAN+rVV10, 0.18 (21%) in optB88-vdW and 0.27 (30%) in RPBE. These are too few for a pass.", "A lower arrangement may exist. A fragment that is no step's reactant has seldom had such a start.", "Of 161 random states and tops on covered faces, a search twice as long from another seed found one lower by over 0.1 eV for 29 (18%), by 1.12 eV at most, and only a higher one for 25. It found one for 1 of the 2 that had none.", "In 14 random cases with no spin in the narrower cells, VASP's r²SCAN+rVV10 gave the saddles' heights over their two ends within 0.008 eV of this program's on average (1.0% of their mean size), and 0.04 eV at worst."], "search": "The learned potential PET-MAD relaxed 56 starts, and then 32 changes to the lowest. The starts brought the free molecule down onto the layer or into a hole in it, or took its poses from the clean face, so a lower form may lie behind a barrier. Another learned potential relaxed the lowest again. DFT relaxed 4 of the proposed structures.", "reaction": "Ru(PhEt)(chd)(g) → Ru(PhEt)(chd)*", "its_energy_eV": {"covered": {"rev-vdW-DF2": -1.31, "r²SCAN+rVV10": -1.73, "optB88-vdW": -1.25, "RPBE": 1.11, "range": "2.84 eV, 210% of their mean size (0.48 eV without RPBE)", "signs": "differ, but only by RPBE's"}, "clean": {"rev-vdW-DF2": -1.94, "r²SCAN+rVV10": -2.39, "optB88-vdW": -1.85, "RPBE": 0.39}}, "rise_from_the_clean_face_eV": {"rev-vdW-DF2": 0.63, "r²SCAN+rVV10": 0.66, "optB88-vdW": 0.6, "RPBE": 0.72, "range": "0.12 eV, 18% of their mean size (0.06 eV without RPBE)", "signs": "agree"}, "in_rev-vdW-DF2": {"bonded": "C to 1 Ru (×5)", "bonded_on_the_clean_face": "C to 1 Ru (×4)", "bonds_to_the_slab_Å": {"C10–Ru(s)": [2.3], "C12–Ru(s)": [2.51], "C14–Ru(s)": [2.21], "C16–Ru(s)": [2.45], "C18–Ru(s)": [2.29]}, "own_bonds_Å": {"C2–C6": 1.52, "Ru1–C9": 2.12, "C6–C9": 1.5, "Ru1–C10": 2.34, "C9–C10": 1.46, "Ru1–C12": 2.31, "C10–C12": 1.46, "Ru1–C14": 2.24, "C12–C14": 1.46, "Ru1–C16": 2.31, "C14–C16": 1.46, "Ru1–C18": 2.33, "C9–C18": 1.46, "C16–C18": 1.47, "Ru1–C20": 2.13, "Ru1–C22": 2.12, "C20–C22": 1.43, "Ru1–C24": 2.13, "C22–C24": 1.44, "C24–C26": 1.52, "C26–C29": 1.54, "Ru1–C32": 2.14, "C20–C32": 1.44, "C29–C32": 1.52}, "bader_charge_e": -0.19, "bader_charges_e": {"Ru1": 0.66, "C2": 0.02, "C6": 0.04, "C9": -0.06, "C10": -0.16, "C12": -0.17, "C14": -0.21, "C16": -0.17, "C18": -0.16, "C20": -0.1, "C22": -0.11, "C24": -0.11, "C26": 0.06, "C29": 0.06, "C32": -0.11}, "work_function_eV": {"the_layer_alone": 4.18, "with_it": 3.55}, "wavenumbers_cm-1": "37 41 57 63 68 87 98 112 122 140 164 188 211 226 248 275 293 362 388 401 405 429 444 472 501 513 532 553 571 617 692 714 737 782 795 804 814 829 844 860 863 870 882 884 912 934 948 964 981 993 1006 1039 1042 1049 1064 1079 1091 1122 1140 1162 1212 1221 1233 1236 1266 1281 1295 1307 1323 1335 1351 1354 1379 1386 1396 1407 1412 1435 1435 1447 1448 2633 2891 2906 2923 2929 2943 2962 2964 2988 2991 3010 3014 3020 3059 3075 3084 3085 3105", "to_the_nearest_spectators_Å": ["H19–N(l) 2.58", "H11–N(l) 2.59", "H15–N(l) 2.59"], "structure_Å": "Ru1 0.00 0.00 3.93; C2 3.83 0.72 3.60; H3 4.64 1.38 3.94; H4 3.49 0.11 4.45; H5 4.27 0.05 2.83; C6 2.70 1.55 3.00; H7 2.40 2.37 3.68; H8 3.10 2.09 2.10; C9 1.46 0.80 2.61; C10 1.50 -0.61 2.23; H11 2.35 -1.21 2.54; C12 0.23 -1.32 2.04; H13 0.21 -2.40 2.21; C14 -1.05 -0.60 2.04; H15 -1.98 -1.12 2.26; C16 -0.99 0.86 2.02; H17 -1.92 1.42 2.19; C18 0.28 1.57 2.23; H19 0.23 2.61 2.54; C20 0.84 -0.34 5.85; H21 1.92 -0.42 6.00; C22 0.19 0.93 5.82; H23 0.74 1.86 5.96; C24 -1.20 0.87 5.46; H25 -1.70 1.82 5.24; C26 -2.10 -0.20 6.07; H27 -3.04 -0.25 5.49; H28 -2.39 0.09 7.09; C29 -1.40 -1.57 6.06; H30 -1.35 -2.00 7.08; H31 -1.96 -2.30 5.45; C32 0.01 -1.46 5.49; H33 0.52 -2.41 5.31; Ru(s) 1.47 -0.74 -0.06; Ru(s) -1.23 -0.73 -0.16; Ru(s) 0.11 1.60 -0.05; N(l) 0.22 4.79 1.15; N(l) 4.20 -2.32 1.12; N(l) -3.93 -2.40 1.15"}, "run_times": ["a search for a fragment's layers with the learned potential PET-MAD (162 atoms): 2,599 s on 16 vCPUs (AMD EPYC).", "anneals by molecular dynamics, and relaxations with a learned potential, and not DFT (112 atoms): 93 s on one shared H100.", "relaxations with a learned potential, and not DFT, 2 runs (112 to 145 atoms): 1 to 2 s each on one shared H100.", "rev-vdW-DF2 relaxation of a slab in our DFT code, 8 runs (112 to 145 atoms): 84 to 1,758 s each on 16 vCPUs (AMD EPYC, Intel Xeon).", "rev-vdW-DF2 single point on a slab in our DFT code, with a search for lower electronic states, 4 runs (112 to 145 atoms): 53 to 1,353 s each on 16 vCPUs (AMD EPYC, Intel Xeon).", "a search for a fragment's poses with the learned potential PET-MAD (133 atoms): 677 s on 16 vCPUs (AMD EPYC).", "a search for a fragment's poses among spectators with the learned potential PET-MAD (145 atoms): 406 s on 16 vCPUs (Intel Xeon).", "r²SCAN+rVV10 single point on a slab in our DFT code, with a search for lower electronic states, 2 runs (112 to 145 atoms): 317 to 505 s each on 16 vCPUs (AMD EPYC).", "optB88-vdW single point on a slab in our DFT code, with a search for lower electronic states, 2 runs (112 to 145 atoms): 142 to 351 s each on 16 vCPUs (AMD EPYC, Intel Xeon).", "RPBE single point on a slab in our DFT code, with a search for lower electronic states, 2 runs (112 to 145 atoms): 80 to 155 s each on 16 vCPUs (AMD EPYC).", "rev-vdW-DF2 force constants of an adsorbate by finite differences in our DFT code, 6 runs (145 atoms): 1,182 to 6,413 s each on 16 vCPUs (AMD EPYC, Intel Xeon)."]}